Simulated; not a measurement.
{"formula": "Rb2ZnH4", "space_group": "Pnma", "property": "orbital make-up of the electronic states", "method": {"name": "r²SCAN, with Löwdin's projections of the states", "program": "our DFT code", "known_error": "In our tests on 61 crystals, our DFT code and VASP agreed within 0.05 eV on a centre and 1 point on a share nine times in ten, but another choice of orbitals often changes a share by 10 to 60% of itself, and typically moves a centre by 0.1 eV, or by 0.3 for an early metal's d and 0.7 for a metal's p."}, "notes": ["Our DFT code projects the states on free atoms' orbitals, made orthogonal by Löwdin's method, and our own script averages over energy, so counts and shares are approximate.", "A shell's centre is the mean energy of the middle 80% of its filled states, over all its element's atoms, and its marks are the means around their 10% and 90% points. Its count includes its share of the bonds, so a formally empty shell has one too.", "In our tests against measurement (in arXiv:1505.05245 and arXiv:2007.11150), r²SCAN put the d states of Zn and Cd 1.6 to 3.2 eV too high.", "Energies are from the valence-band top, and states are counted down to −12 eV, or −17 for Rb 4p and Zn 3d. A shell may have gaps between its marks, so its centre is a mean and needn't be a level. Weight in a distant band can pull a mark far out, and the centre too.", "The shares of the highest filled and the lowest empty state are means over any states that are degenerate with them. Those within 0.3 eV can differ, since a flatter band nearby can outweigh that state.", "These states are calculated without spin–orbit coupling, which would split Rb 4p.", "The remaining notes are on the crystal's structure and ground state.", "The gap in r²SCAN is typically 20 to 30% too narrow, by our tests."], "caution": "Some of these results are doubtful; see the notes after them.", "structure": {"cell": {"a": 8.142, "b": 5.997, "c": 10.55}, "sites": [["Rb", "4c", 0.0172, 0.25, 0.185], ["Rb", "4c", 0.3407, 0.25, 0.9045], ["Zn", "4c", 0.2578, 0.25, 0.5825], ["H", "4c", 0.1949, 0.25, 0.4337], ["H", "4c", 0.459, 0.25, 0.5937], ["H", "8d", 0.1835, 0.0261, 0.652]], "relaxed_in": "r²SCAN", "starting_structure": "a calculated one from the Materials Project"}, "values": {"filled_shells": {"Rb 4p": {"electrons_per_atom": 6.0, "centre_eV": -9.92, "lower_mark_eV": -10.2, "upper_mark_eV": -9.7}, "Zn 3d": {"electrons_per_atom": 10.0, "centre_eV": -4.83, "lower_mark_eV": -5.0, "upper_mark_eV": -4.1}, "H 1s": {"electrons_per_atom": 1.6, "centre_eV": -1.19, "lower_mark_eV": -4.6, "upper_mark_eV": -0.2}}, "shares_within_0.3_eV_of_the_valence_band_top_percent": {"H 1s": 85, "Zn 3d": 7, "the rest": 8}, "shares_within_0.3_eV_of_the_conduction_band_bottom_percent": {"H 1s": 5, "the rest": 95}, "shares_of_the_highest_filled_state_percent": {"H 1s": 87, "Zn 3d": 7, "the rest": 6}, "shares_of_the_lowest_empty_state_percent": {"H 1s": 4, "the rest": 96}}, "ground_state": {"method": "r²SCAN", "program": "our DFT code", "energy_above_hull_meV_per_atom": 0, "magnetic_order": "none"}, "notes_on_the_results": {"notes": ["The highest energy at which Rb 4p holds most of the states is −9.63 eV, and the next band begins 4.55 eV above that.", "The rest of the states lies in shells that aren't named, such as most elements' outer s, or in no orbital, as between the atoms. At the conduction-band bottom it is so large that the named shells are a poor description. Most metals' empty p shells aren't projected on, so their neighbours' counts and shares take in part of that weight."]}, "run_times": {"this_property": ["Our DFT code, r²SCAN single point with density of states (28 atoms, 45 k-points, 420-point k-mesh for the density of states): 41 s on 16 vCPUs (AMD EPYC)."]}}